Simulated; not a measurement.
{"formula": "BaSrGa3", "space_group": "Cmcm", "property": "Bader charges", "method": {"name": "r²SCAN, with Bader's analysis of the density", "program": "our DFT code", "known_error": "In our tests on over 100 crystals, our DFT code's and VASP's mean charges of an element differed by 0.01 e in the median, and by about 0.3 e at most, in perchlorates, where our DFT code's match a calculation with all the electrons."}, "notes": ["Sites are numbered by element in the order of the structure's list, and are given only where an element's atoms differ by 0.05 e or more.", "A Bader charge is not an oxidation state: in a salt it's usually smaller, and in an alloy it also counts how the atoms share the space.", "Our own script averages the atoms' charges, and gives any maximum of the density on a bond between two like atoms of a non-metal or metalloid to those atoms.", "Electrons between the atoms, as in an electride, count as an atom's unless the density has a maximum there."], "structure": {"cell": {"a": 4.846, "b": 28.187, "c": 4.362}, "sites": [["Ba", "4c", 0, 0.1975, 0.25], ["Sr", "4c", 0, 0.9346, 0.25], ["Ga", "4c", 0, 0.3432, 0.25], ["Ga", "4c", 0, 0.5219, 0.25], ["Ga", "4c", 0, 0.6103, 0.25]], "relaxed_in": "r²SCAN", "starting_structure": "a calculated one from the Alexandria database"}, "values": {"mean_charges_e": {"Ba": 1.1, "Sr": 1.38, "Ga": -0.83}, "charges_of_unlike_sites_e": {"Ga1": -1.09, "Ga2": -0.7, "Ga3": -0.68}, "mean_basin_volumes_Å3": {"Ba": 34.2, "Sr": 21.3, "Ga": 31.2}}, "ground_state": {"method": "r²SCAN", "program": "our DFT code", "energy_above_hull_meV_per_atom": 20, "magnetic_order": "none"}, "run_times": {"this_property": ["Our DFT code, r²SCAN single point with Bader charges (10 atoms, 280 k-points): 40 s on 4 vCPUs (AMD EPYC)."]}}